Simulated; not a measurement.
{"material": "amorphous SiO₂/largely crystalline HfO₂ with an oxide layer of 75% Hg and 25% Ta", "family": "dipole layers between amorphous silica and largely crystalline hafnia", "design": {"dopant": "Hg", "codopant": "Ta", "share": 25}, "added_cations_1e14_per_cm2": {"Hg": 5.44, "Ta": 1.81}, "method": "Learned potentials made this structure. NEP89 quenched the two films, and PET-MAD relaxed them, and then, with every mass set to 25 u, melted the middle of the stack at 5000 K, held it at 3200 K for 4.5 ps, cooled it to 1400 K in 9 ps and then to 100 K, and relaxed it. r²SCAN at 500 eV (PAW, Γ point, dipole correction) then relaxed it for up to 12 steps, towards 0.12 eV/Å. Atoms tagged 0 stayed where the potentials put them, and those tagged 2 moved as one body. The undoped stacks' and crystalline oxides' values were calculated beforehand in the DFT code, with the same PAW files. A threshold shift is the vacuum step of a blank, which is the same stack with a layer of HfO₂, less this stack's.", "check_against_measurements": "This method missed its check: for six elements, differences between mean shifts were 0.32 V off, where 0.25 was allowed and predicting no change gives 0.44. That supports a large change's direction, and not its size. The other quantities are unchecked. No measured shift was compared for Hg.", "limits": "There is no silicon channel, gate metal or fixed charge, and the layer was put at the interface by hand. The potentials have no explicit long-range electrostatics. PET-MAD's energies favour large dipoles more than r²SCAN's do, so it probably exaggerates differences between layers. The slab's free faces can set its gap. The melt's height is fixed by an assumed volume for each oxide, which the added thickness mostly repeats.", "note": "This is one small glass. Its step scatters from glass to glass by 0.6 to 1.2 V, depending on the layer, so only the mean of many is a prediction. A state's shares are as the DFT code divides it among the atoms, and another division would give other shares.", "zero_of_the_shifts": "The blank only adds HfO₂ to HfO₂, which should shift nothing, yet its vacuum step lies 0.26 ± 0.05 V from that of the stack with no layer, for an unknown cause. So the zero of these shifts is unsure by about that much, and those from the blank were mostly more negative than the measured ones.", "left_out_of_the_mean_because": "the gap was under 0.2 eV", "r2SCAN": {"vacuum_step_hafnia_less_silica_eV": -2.143, "slab_gap_eV": 0.178, "highest_filled_state_shares": {"O": 0.87, "Si": 0.04, "Hf": 0.0, "Hg": 0.09, "Ta": 0.0}, "lowest_empty_state_shares": {"O": 0.75, "Si": 0.02, "Hf": 0.0, "Hg": 0.22, "Ta": 0.0}, "threshold_shift_V": 0.199, "largest_force_left_eV_per_angstrom": 0.082, "dopants": {"Hg": {"effective_coordination_number": 2.75, "oxygen_bond_angstrom": 2.156, "share_of_its_oxygens_on_Si": 0.69, "share_of_its_oxygens_on_Hf": 0.31}, "Ta": {"effective_coordination_number": 4.62, "oxygen_bond_angstrom": 1.913, "share_of_its_oxygens_on_Si": 0.1, "share_of_its_oxygens_on_Hf": 0.7}}, "Si_O_Si_bridges": 44, "oxygens_on_one_Si": 9, "O_O_bonds": 0}, "structure_from_the_learned_potentials": {"cell_angstrom": [10.5, 10.5, 29.0], "elements": "O O O O O Si Si O Si Si Si Si O O O O O O Si O O O Si O Si Si O Si Si O O O O O O Si O O O O Si O O O O Si Si Si O O O Si Si Si O O O O O O O Si O O O Si O O Si Si O O Hf Hf O Hf Hf O Hf O O O O O Hf O O O O Hf O O Hf Hf Hf Hf Hf O Hf O O Hf Hf O O O O O O O O Hf O O Hf O Hf O O O O O Hf O O Hf O O O O O Hf O O O O Hf O Hf O O O Hf O O Hg O Hg O O O O Ta O O Ta Hg O O Hg Hg O Hg", "tags": "1110001010101101001111000100110001011100111010110101001111011100011100002121211222111211111221211111222121112222222222212111111221222111211212221111111111111111111", "positions_angstrom": [[7.491, 0.948, 9.771], [1.44, 7.85, 9.823], [10.071, 9.2, 13.113], [3.056, 2.138, 5.22], [9.836, 2.84, 7.512], [6.588, 8.017, 8.469], [9.493, 5.646, 11.932], [6.633, 6.939, 7.265], [3.058, 8.201, 9.528], [5.746, 5.693, 6.777], [6.777, 4.508, 12.438], [9.728, 3.36, 5.958], [9.15, 9.628, 10.468], [6.943, 2.98, 11.821], [7.892, 8.933, 8.314], [3.045, 1.37, 10.686], [4.562, 0.267, 6.387], [6.863, 2.815, 7.452], [5.445, 6.858, 11.038], [1.332, 2.406, 12.235], [6.799, 4.374, 14.089], [6.516, 7.201, 9.848], [1.737, 2.535, 6.053], [1.404, 1.349, 7.129], [3.181, 6.99, 6.632], [0.76, 6.379, 9.875], [0.522, 5.616, 8.461], [4.098, 9.515, 7.253], [9.804, 10.173, 11.847], [3.5, 0.106, 13.038], [2.936, 9.624, 8.405], [5.341, 8.984, 8.142], [10.031, 4.957, 6.083], [0.829, 0.076, 11.37], [1.696, 6.51, 6.231], [1.456, 1.489, 10.902], [3.533, 9.321, 10.769], [2.517, 7.238, 13.071], [3.284, 7.019, 8.267], [5.412, 4.876, 8.138], [3.934, 0.201, 11.427], [0.611, 1.894, 9.587], [7.923, 5.605, 12.134], [1.871, 3.975, 6.822], [3.971, 7.042, 10.457], [6.883, 3.196, 5.858], [1.547, 6.074, 12.63], [0.625, 3.512, 13.152], [3.531, 8.483, 6.131], [9.904, 4.082, 12.271], [0.426, 2.668, 5.097], [7.179, 5.262, 15.478], [5.512, 3.273, 8.252], [0.095, 1.511, 8.085], [9.734, 6.291, 10.466], [5.307, 9.029, 16.099], [1.601, 5.589, 11.054], [10.47, 6.476, 12.933], [6.562, 4.777, 5.728], [5.476, 0.746, 11.437], [8.923, 0.931, 12.438], [8.452, 10.239, 9.14], [9.449, 0.382, 7.987], [4.343, 6.039, 6.052], [8.344, 2.953, 5.25], [6.464, 1.827, 10.724], [5.562, 2.742, 9.741], [1.744, 4.665, 13.468], [0.892, 5.282, 6.923], [4.426, 1.811, 6.01], [4.299, 2.592, 7.434], [5.72, 2.302, 5.162], [7.296, 1.727, 23.473], [0.149, 2.733, 19.77], [2.043, 0.583, 23.892], [0.301, 8.073, 19.682], [3.795, 1.734, 23.472], [7.187, 1.351, 18.25], [8.934, 0.162, 18.406], [2.04, 5.837, 23.9], [0.292, 2.987, 21.894], [9.043, 8.277, 23.841], [5.494, 6.825, 19.933], [0.227, 4.084, 18.214], [3.745, 2.693, 19.716], [5.548, 0.583, 23.895], [5.511, 1.579, 20.14], [2.046, 6.824, 19.988], [8.698, 10.259, 16.285], [7.273, 2.707, 19.817], [9.039, 1.531, 20.026], [0.29, 5.512, 22.085], [3.79, 6.987, 23.47], [2.198, 0.06, 18.09], [9.043, 9.644, 22.363], [5.62, 5.303, 18.501], [7.312, 7.944, 19.758], [5.536, 4.091, 20.253], [8.966, 5.434, 18.367], [0.327, 6.621, 18.144], [9.04, 5.835, 23.903], [0.292, 1.73, 23.473], [5.544, 9.648, 22.367], [7.276, 6.628, 18.159], [5.542, 5.839, 23.899], [1.856, 1.626, 19.502], [9.041, 9.372, 20.183], [3.97, 1.265, 18.186], [7.295, 0.262, 22.075], [5.542, 3.025, 23.847], [9.044, 3.022, 23.855], [2.042, 9.651, 22.364], [2.039, 8.278, 23.836], [0.292, 8.238, 21.883], [7.293, 6.984, 23.472], [0.292, 0.265, 22.077], [9.042, 4.394, 22.38], [7.302, 2.985, 21.894], [5.539, 8.279, 23.842], [5.842, 5.01, 16.428], [3.794, 8.239, 21.884], [8.567, 5.004, 16.302], [1.982, 5.35, 18.49], [1.968, 4.108, 20.191], [1.862, 1.514, 16.566], [5.603, 0.153, 18.689], [2.105, 9.381, 20.161], [7.298, 8.234, 21.885], [3.792, 5.511, 22.087], [7.264, 9.343, 18.325], [3.796, 0.265, 22.079], [5.543, 4.399, 22.377], [2.045, 3.024, 23.847], [10.057, 1.841, 17.705], [9.083, 4.15, 20.213], [9.066, 6.873, 19.909], [0.291, 6.986, 23.469], [3.905, 9.261, 18.323], [3.747, 7.93, 19.858], [9.042, 0.578, 23.893], [0.304, 9.654, 18.311], [7.295, 5.511, 22.086], [2.04, 4.398, 22.376], [3.795, 2.987, 21.89], [5.544, 9.367, 20.281], [3.747, 1.953, 14.141], [3.745, 6.637, 15.375], [4.875, 7.352, 13.799], [5.872, 7.928, 12.19], [3.823, 4.182, 18.379], [3.698, 6.734, 18.008], [7.149, 6.796, 14.921], [3.801, 8.137, 16.541], [2.354, 9.295, 16.332], [0.19, 2.899, 14.628], [0.694, 2.908, 16.491], [7.848, 8.447, 15.785], [7.297, 4.121, 18.449], [1.896, 4.373, 16.542], [1.727, 9.222, 13.315], [8.842, 0.541, 14.42], [5.522, 5.303, 11.722], [3.965, 4.252, 15.32]]}, "structure_after_r2SCAN": {"cell_angstrom": [10.5, 10.5, 29.0], "elements": "O O O O O Si Si O Si Si Si Si O O O O O O Si O O O Si O Si Si O Si Si O O O O O O Si O O O O Si O O O O Si Si Si O O O Si Si Si O O O O O O O Si O O O Si O O Si Si O O Hf Hf O Hf Hf O Hf O O O O O Hf O O O O Hf O O Hf Hf Hf Hf Hf O Hf O O Hf Hf O O O O O O O O Hf O O Hf O Hf O O O O O Hf O O Hf O O O O O Hf O O O O Hf O Hf O O O Hf O O Hg O Hg O O O O Ta O O Ta Hg O O Hg Hg O Hg", "tags": "1110001010101101001111000100110001011100111010110101001111011100011100002121211222111211111221211111222121112222222222212111111221222111211212221111111111111111111", "positions_angstrom": [[7.461, 0.889, 9.736], [1.408, 7.846, 9.806], [10.002, 9.051, 13.033], [3.056, 2.138, 5.22], [9.836, 2.84, 7.512], [6.588, 8.017, 8.469], [9.397, 5.601, 11.868], [6.633, 6.939, 7.265], [3.012, 8.178, 9.495], [5.746, 5.693, 6.777], [6.688, 4.394, 12.314], [9.728, 3.36, 5.958], [9.148, 9.57, 10.425], [6.986, 2.904, 11.712], [7.892, 8.933, 8.314], [3.03, 1.3, 10.754], [4.562, 0.267, 6.387], [6.863, 2.815, 7.452], [5.402, 6.756, 10.974], [1.24, 2.281, 12.238], [6.461, 4.179, 13.922], [6.483, 7.214, 9.86], [1.737, 2.535, 6.053], [1.404, 1.349, 7.129], [3.181, 6.99, 6.632], [0.696, 6.386, 9.862], [0.522, 5.616, 8.461], [4.098, 9.515, 7.253], [9.821, 10.079, 11.798], [3.504, -0.147, 13.024], [2.936, 9.624, 8.405], [5.341, 8.984, 8.142], [10.031, 4.957, 6.083], [0.856, -0.054, 11.338], [1.696, 6.51, 6.231], [1.429, 1.389, 10.902], [3.62, 9.286, 10.644], [2.392, 7.202, 12.988], [3.284, 7.019, 8.267], [5.412, 4.876, 8.138], [3.936, 0.129, 11.44], [0.605, 1.845, 9.598], [7.843, 5.529, 12.187], [1.871, 3.975, 6.822], [3.894, 7.004, 10.471], [6.883, 3.196, 5.858], [1.438, 5.977, 12.604], [0.449, 3.41, 13.037], [3.531, 8.483, 6.131], [9.848, 4.027, 12.041], [0.426, 2.668, 5.097], [6.712, 5.021, 15.33], [5.512, 3.273, 8.252], [0.095, 1.511, 8.085], [9.661, 6.333, 10.449], [4.769, 8.777, 15.777], [1.526, 5.562, 11.023], [10.373, 6.365, 12.931], [6.562, 4.777, 5.728], [5.468, 0.687, 11.444], [8.979, 0.861, 12.388], [8.46, 10.226, 9.118], [9.449, 0.382, 7.987], [4.343, 6.039, 6.052], [8.344, 2.953, 5.25], [6.435, 1.754, 10.668], [5.509, 2.673, 9.72], [1.597, 4.548, 13.415], [0.892, 5.282, 6.923], [4.426, 1.811, 6.01], [4.299, 2.592, 7.434], [5.72, 2.302, 5.162], [6.77, 1.456, 23.257], [-0.375, 2.482, 19.582], [1.518, 0.313, 23.676], [-0.22, 7.828, 19.476], [3.27, 1.463, 23.256], [6.666, 1.113, 18.039], [8.413, -0.084, 18.197], [1.514, 5.566, 23.684], [-0.233, 2.716, 21.678], [8.518, 8.006, 23.626], [4.973, 6.567, 19.729], [-0.263, 3.842, 18.008], [3.239, 2.455, 19.515], [5.022, 0.312, 23.68], [4.998, 1.327, 19.939], [1.537, 6.578, 19.796], [8.179, 10.03, 16.074], [6.766, 2.448, 19.611], [8.53, 1.269, 19.806], [-0.235, 5.242, 21.87], [3.265, 6.716, 23.254], [1.668, -0.171, 17.915], [8.518, 9.374, 22.148], [5.125, 5.049, 18.335], [6.789, 7.707, 19.548], [5.011, 3.824, 20.029], [8.471, 5.199, 18.209], [-0.179, 6.383, 17.954], [8.515, 5.564, 23.687], [-0.233, 1.459, 23.257], [5.019, 9.377, 22.151], [6.762, 6.384, 17.956], [5.017, 5.568, 23.684], [1.323, 1.376, 19.264], [8.514, 9.116, 19.945], [3.448, 1.023, 17.988], [6.77, -0.009, 21.859], [5.017, 2.755, 23.631], [8.518, 2.751, 23.64], [1.517, 9.38, 22.148], [1.514, 8.007, 23.62], [-0.234, 7.968, 21.667], [6.768, 6.713, 23.256], [-0.234, -0.006, 21.862], [8.517, 4.123, 22.165], [6.777, 2.714, 21.678], [5.014, 8.009, 23.626], [5.389, 4.674, 16.244], [3.268, 7.968, 21.668], [8.114, 4.836, 16.115], [1.475, 5.114, 18.326], [1.467, 3.84, 19.98], [1.343, 1.267, 16.354], [5.085, -0.07, 18.495], [1.601, 9.141, 19.908], [6.772, 7.963, 21.67], [3.266, 5.241, 21.871], [6.731, 9.102, 18.091], [3.271, -0.006, 21.864], [5.017, 4.129, 22.162], [1.519, 2.754, 23.632], [9.501, 1.614, 17.454], [8.583, 3.893, 19.997], [8.548, 6.627, 19.71], [-0.234, 6.715, 23.254], [3.386, 9.017, 18.062], [3.238, 7.689, 19.648], [8.516, 0.308, 23.678], [-0.21, 9.416, 18.083], [6.769, 5.24, 21.87], [1.514, 4.127, 22.16], [3.269, 2.716, 21.674], [5.007, 9.105, 20.048], [3.604, 1.646, 14.247], [3.355, 6.335, 15.23], [4.512, 7.07, 13.675], [5.724, 7.736, 12.236], [3.324, 3.938, 18.164], [3.179, 6.493, 17.799], [6.535, 6.582, 14.819], [3.294, 7.907, 16.344], [1.843, 9.036, 16.019], [-0.184, 2.82, 14.434], [0.189, 2.677, 16.311], [7.303, 8.257, 15.596], [6.807, 3.883, 18.262], [1.423, 4.143, 16.368], [1.564, 9.253, 13.572], [8.589, 0.343, 14.283], [5.485, 5.181, 11.517], [3.425, 4.024, 15.328]]}, "run_times": ["melt and quench of 2 cells with the learned potential PET-MAD, 64 runs (163 atoms): 2,090 to 4,747 s each on 4 vCPUs (AMD EPYC, Intel Xeon).", "r²SCAN relaxation, 121 runs (163 atoms): 178 to 1,068 s each on 16 vCPUs (AMD EPYC, Intel Xeon).", "HSE06 single point, 3 runs (163 atoms): 569 to 988 s each on 16 vCPUs (AMD EPYC, Intel Xeon)."]}